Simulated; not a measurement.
{"subject": "A step of wet etching: the Zn–Te bond of Zn(OH)(H₂O)₂–TeH, attacked in water by HBr, with 3 further water molecules", "context": "The cluster is a free molecule that stands for one site of ZnTe, with no lattice to hold it. A metal starts with at most four neighbours here, fewer than it has in many solids, and so may react far more easily than its film. Its levels include its uptake of water, which is taken to be fast, so they aren't like for like with a nonmetal's. It can take up only the case's own few waters, which it shares with any second metal, so it may still have too few. The etchant is met in hydrobromic acid. Clusters and etchants are crossed systematically, so this needn't be a workable etch, and one step's rate isn't a film's etch rate.", "cluster_smiles": "[OH][Zn:1](<-[OH2])(<-[OH2])[TeH:2]", "etchant_smiles": "[BrH:3]", "numbered_atoms": "1 is the centre, 2 leaves it, and 3 or an atom like it attacks. Protons on N, O, S and halogens are free to move, so the names are of the starting forms.", "total_charge": 0, "method": {"search": "A learned potential (OrbMol-v2), with a correction for the solvent that we fitted to DFT, searched at random for the complexes, intermediates and saddles, with protons passing directly or by way of the other molecules. It kept only paths on which the named etchant breaks the named bond, though a water may bind the centre too, and which leave the cluster's other bonds whole. So an attack by another of the molecules, on another bond or on a capping group may be faster. Most of that search ran on a quicker network that we taught to copy the potential, which then refined the lowest. A second search tried more of the waters on each metal, and other ways of sharing them and their protons, at the minima and saddles of the likelier paths, and a third did so again at those that then seemed to decide the barrier. DFT converged those that seemed clearly lower, and ωB97M-V chose among them. B3LYP-D4 binds each of a metal's ligands about 10 kJ/mol more weakly than ωB97M-V. That, and its liking for H₃O⁺, were then allowed for in choosing those forms, the paths and the side wells. All structures are closed shells, so no path by way of radicals, or of the solid's own electrons and holes, was searched.", "structures_and_vibrations": "B3LYP-D4 in PySCF, in a C-PCM continuum of water with SMD's radii (but at least 2 Å for metals), then converged the lowest candidates, followed each saddle downhill to both its ends by relaxations in short steps, and gave the vibrations, by differences of its forces. Its basis is def2-SVP on H to F, and def2-TZVP on heavier atoms without the main groups' f functions, with diffuse functions on N, chalcogens and halogens. Every structure, vibration and energy here is from DFT or beyond. ", "energies": "Final energies are single points by PySCF, in the def2-TZVPD basis with density fitting, in SMD's continuum of water at 25 °C, with SMD18's radii for Br and I and at least 2 Å for each metal. Elements past Kr have def2's scalar-relativistic core potentials, and there is no other relativity, no spin–orbit coupling and no counterpoise correction. The second continuum is C-PCM, with 1.2 times the van der Waals radii (1.32 Å for H, and at least 2.4 Å for metals) and no surface tensions. The values in a vacuum are on the same structures. There most ions with two or more negative charges don't bind their last electrons, which only the basis holds in. CCSD(T) is a composite estimate of its basis limit in a vacuum, with ωB97M-V's solvation energy added: Hartree–Fock in quadruple zeta, MP2's correlation extrapolated from triple and quadruple zeta (both by PySCF), and Psi4's DLPNO-CCSD(T) less its local MP2 in triple zeta, with its normal cut-offs, but for a tight one on pairs and looser ones on triples. The bases are jun-cc-pV(n+d)Z for H, B to F and Al to Cl, cc-pwCVnZ for the d block, and aug-cc-pwCVnZ less its highest diffuse shell for the heavier p block, with core potentials from Cu on. The d block's outer cores and the heavier p block's d shells are correlated, and other cores are frozen. On 14 small reactions of ours, the local approximation was 0.014 eV (0.6% of their mean size) from canonical CCSD(T) on average, and at most 0.04 eV (3%), and bound every complex a little too weakly.", "charges_and_bond_orders": "Charges, Wiberg's bond orders (both in intrinsic atomic orbitals) and frontier levels are ωB97M-V's in SMD. Atoms are numbered by their lines in that point's own structure, and angles are in degrees.", "free_energies": "A free energy adds to each method's energy the zero-point and thermal terms of a rigid rotor and harmonic oscillator, with Grimme's free-rotor entropy for soft modes, at 1 mol/L. Each state is the lowest arrangement that was found for it, with no symmetry number or entropy of conformers, so values are for one bond. Changes of conformer and of hydrogen bonds, the moves of protons away from an intermediate's centre or within the reactants' and products' complexes, and a metal's uptake of water are all taken to be fast.", "barriers_and_rates": "The barrier is the largest rise in free energy along the path, from the separate reactants, their complex, or any intermediate that is reached before that rise's top. B3LYP-D4, with estimated thermal terms, judges which minima off the path are so reached. But where such a minimum seemed deep enough to raise the barrier, and its way in lay within about 30 kJ/mol of that top, ωB97M-V at 25 °C settles it for all methods. Every method's barrier is along the path that is lowest by ωB97M-V, which needn't be its own lowest. Rates are Eyring's, with no tunnelling or recrossing. The continuum is that of pure water at 25 °C at every temperature, which is a rough stand-in for a hot or concentrated bath, and its own entropy is counted in the energy. Bringing molecules together costs a gas's entropy here, so a barrier from the separate reactants probably grows too fast with temperature, by roughly 15 kJ/mol in 100 K, and these rates give no reliable activation energy."}, "known_errors": "These calculations missed their check against measurements, in every method. On 31 measured rates of molecules in water, ωB97M-V's barriers are 13 kJ/mol (17%) off on average, which is over a hundredfold in rate. It orders 49 of 53 clearly different pairs of molecules' rates rightly, but its differences are about as far off as the measured ones are large. Against 19 etch rates of Si, Ge and their compounds, each taken as one site's barrier, it's 27 kJ/mol (30%) off, and orders only 16 of 21 clear pairs rightly, so it doesn't predict selectivities. Its 22 activation energies are 30 kJ/mol (51%) too low on average. No molecule tested an oxidation, fluoride's attack on Si, or any bond of Si or Ge but Si–O, and nothing tested HfO₂, ZrO₂, a low-k film or any III–V compound but AlN. For metals, ωB97M-V's barriers are 15 kJ/mol (29%) too low on average for eight exchanges on dissolved Al and Ga. Against nine etch rates of metals' oxides they are 44 (54%) too low, and order only 8 of 14 clear pairs rightly. In our own tests, three new searches in place of the one, with an earlier and less thorough way of following them up, moved 102 barriers by 4 kJ/mol (6%) on average, 13 of them by over 10, and by at most 26. Converging and vibrating the structures again in a triple-zeta basis on every atom moved 21 smaller cases' barriers by 1.2 kJ/mol (1.4%) on average, and by at most 4. The forces leave out the grid's response. Adding it, on a finer grid, moved 34 structures' free energies by 0.3 kJ/mol on average (0.4% of a typical barrier), and by at most 3.", "separate_reactants": {"about": "The zero of every level is the cluster alone at 1 mol/L, and the etchant together with its waters at 1 mol/L, each in the continuum. That leaves out the coming together of Br⁻ and H₃O⁺ from a dilute bath, whose free energy is +25 kJ/mol by ωB97M-V at 1 mol/L, from three waters round each. Its metal has taken up no more water there, so the other levels include any that it then binds.", "cluster": {"centre": "Zn2", "centre's_charge": 1.42, "centre's_neighbours": [{"atoms": "Zn2–Te5", "group": "TeH, which leaves", "length_ang": 2.582, "bond_order": 0.44, "charge": -0.66}, {"atoms": "Zn2–O1", "group": "OH", "length_ang": 1.909, "bond_order": 0.22, "charge": -1.22, "hydrogen_bonds_accepted": 0, "angle_from_the_leaving_atom": 132}, {"atoms": "Zn2–O3", "group": "OH₂", "length_ang": 2.134, "bond_order": 0.09, "charge": -0.81, "hydrogen_bonds_accepted": 0, "angle_from_the_leaving_atom": 115}, {"atoms": "Zn2–O4", "group": "OH₂", "length_ang": 2.136, "bond_order": 0.09, "charge": -0.81, "hydrogen_bonds_accepted": 0, "angle_from_the_leaving_atom": 108}], "highest_filled_eV": -8.039, "lowest_empty_eV": 0.614, "imaginary_modes_counted_as_real_per_cm": ["36i", "18i"]}, "etchant_with_its_waters": {"molecules": "Br⁻ + H₃O⁺ + 2 H₂O", "highest_filled_eV": -9.061}}, "mechanism": "binding first: the metal takes a new group, beside its waters or in place of one, and the bond breaks afterwards", "lowest_path_found": [{"point": "the reactants' complex", "molecules": "TeZnH₇O₃⁺ + Br⁻ + 3 H₂O", "free_energy_at_25_C_kJ_per_mol": {"ωB97M-V": -59.1, "PBE0-D3(BJ)": -61.0, "r²SCAN-D4": -56.4, "LC-ωPBE-D3(BJ)": -55.2, "ωB97M-V in C-PCM": -68.2}, "energy_without_thermal_terms_by_ωB97M-V_kJ_per_mol": -134.0, "centre": "Zn2", "centre's_charge": 1.42, "centre's_neighbours": [{"atoms": "Zn2–Te5", "group": "TeH, which leaves", "length_ang": 2.563, "bond_order": 0.47, "charge": -0.62}, {"atoms": "Zn2–O1", "group": "OH₂", "length_ang": 2.057, "bond_order": 0.12, "charge": -0.85, "hydrogen_bonds_accepted": 0, "angle_from_the_leaving_atom": 116}, {"atoms": "Zn2–O3", "group": "OH₂", "length_ang": 2.056, "bond_order": 0.12, "charge": -0.85, "hydrogen_bonds_accepted": 0, "angle_from_the_leaving_atom": 115}, {"atoms": "Zn2–O4", "group": "OH₂", "length_ang": 2.061, "bond_order": 0.12, "charge": -0.82, "hydrogen_bonds_accepted": 0, "angle_from_the_leaving_atom": 126}]}, {"point": "saddle 1", "what": "Between the two ends of its descents, Zn2–Br6 forms.", "unstable_mode_per_cm": "52i", "that_mode_mostly_changes": ["Zn2–Br6"], "free_energy_at_25_C_kJ_per_mol": {"ωB97M-V": -48.0, "PBE0-D3(BJ)": -44.9, "r²SCAN-D4": -41.9, "LC-ωPBE-D3(BJ)": -41.8, "ωB97M-V in C-PCM": -66.0}, "energy_without_thermal_terms_by_ωB97M-V_kJ_per_mol": -124.0, "centre": "Zn2", "centre's_charge": 1.41, "centre's_neighbours": [{"atoms": "Zn2–Te5", "group": "TeH, which leaves", "length_ang": 2.568, "bond_order": 0.47, "charge": -0.65}, {"atoms": "Zn2–O1", "group": "OH₂", "length_ang": 2.067, "bond_order": 0.12, "charge": -0.84, "hydrogen_bonds_accepted": 0, "angle_from_the_leaving_atom": 123}, {"atoms": "Zn2–O3", "group": "OH₂", "length_ang": 2.079, "bond_order": 0.11, "charge": -0.83, "hydrogen_bonds_accepted": 0, "angle_from_the_leaving_atom": 123}, {"atoms": "Zn2–O4", "group": "OH₂", "length_ang": 2.124, "bond_order": 0.09, "charge": -0.83, "hydrogen_bonds_accepted": 0, "angle_from_the_leaving_atom": 112}, {"atoms": "Zn2–Br6", "group": "Br", "length_ang": 3.134, "bond_order": 0.05, "charge": -0.82, "hydrogen_bonds_accepted": 1, "angle_from_the_leaving_atom": 93}]}, {"point": "intermediate 1", "what": "an intermediate with the bond whole, and a new group other than water on the metal", "molecules": "TeZnH₅O₂Br + 4 H₂O", "free_energy_at_25_C_kJ_per_mol": {"ωB97M-V": -76.5, "PBE0-D3(BJ)": -78.4, "r²SCAN-D4": -72.3, "LC-ωPBE-D3(BJ)": -73.8, "ωB97M-V in C-PCM": -87.0}, "energy_without_thermal_terms_by_ωB97M-V_kJ_per_mol": -151.3, "centre": "Zn2", "centre's_charge": 1.37, "centre's_neighbours": [{"atoms": "Zn2–Te5", "group": "TeH, which leaves", "length_ang": 2.601, "bond_order": 0.4, "charge": -0.64}, {"atoms": "Zn2–O1", "group": "OH₂", "length_ang": 2.077, "bond_order": 0.11, "charge": -0.86, "hydrogen_bonds_accepted": 0, "angle_from_the_leaving_atom": 109}, {"atoms": "Zn2–O3", "group": "OH₂", "length_ang": 2.084, "bond_order": 0.11, "charge": -0.85, "hydrogen_bonds_accepted": 0, "angle_from_the_leaving_atom": 111}, {"atoms": "Zn2–Br6", "group": "Br", "length_ang": 2.442, "bond_order": 0.24, "charge": -0.78, "hydrogen_bonds_accepted": 1, "angle_from_the_leaving_atom": 126}]}, {"point": "saddle 2", "what": "Between the two ends of its descents, Zn2–Te5 breaks.", "unstable_mode_per_cm": "46i", "that_mode_mostly_changes": ["Zn2–Te5"], "free_energy_at_25_C_kJ_per_mol": {"ωB97M-V": -32.4, "PBE0-D3(BJ)": -23.4, "r²SCAN-D4": -22.9, "LC-ωPBE-D3(BJ)": -23.4, "ωB97M-V in C-PCM": -42.8}, "energy_without_thermal_terms_by_ωB97M-V_kJ_per_mol": -101.0, "centre": "Zn2", "centre's_charge": 1.49, "centre's_neighbours": [{"atoms": "Zn2–Te5", "group": "TeH, which leaves", "length_ang": 3.31, "bond_order": 0.08, "charge": -0.79}, {"atoms": "Zn2–O1", "group": "OH₂", "length_ang": 2.14, "bond_order": 0.11, "charge": -0.82, "hydrogen_bonds_accepted": 0, "angle_from_the_leaving_atom": 82}, {"atoms": "Zn2–O3", "group": "OH₂", "length_ang": 2.107, "bond_order": 0.12, "charge": -0.83, "hydrogen_bonds_accepted": 0, "angle_from_the_leaving_atom": 79}, {"atoms": "Zn2–O4", "group": "OH₂", "length_ang": 2.15, "bond_order": 0.11, "charge": -0.81, "hydrogen_bonds_accepted": 0, "angle_from_the_leaving_atom": 77}, {"atoms": "Zn2–Br6", "group": "Br", "length_ang": 2.481, "bond_order": 0.23, "charge": -0.79, "hydrogen_bonds_accepted": 1, "angle_from_the_leaving_atom": 179}, {"atoms": "Zn2–O7", "group": "OH₂", "length_ang": 2.171, "bond_order": 0.1, "charge": -0.8, "hydrogen_bonds_accepted": 0, "angle_from_the_leaving_atom": 82}]}, {"point": "the products' complex", "molecules": "ZnH₁₀O₅Br⁺ + TeH⁻ + H₂O", "free_energy_at_25_C_kJ_per_mol": {"ωB97M-V": -42.8, "PBE0-D3(BJ)": -29.1, "r²SCAN-D4": -33.6, "LC-ωPBE-D3(BJ)": -31.5, "ωB97M-V in C-PCM": -53.1}, "energy_without_thermal_terms_by_ωB97M-V_kJ_per_mol": -106.9, "centre": "Zn2", "centre's_charge": 1.51, "centre's_neighbours": [{"atoms": "Zn2–Te5", "group": "TeH, which leaves", "length_ang": 4.546, "bond_order": 0, "charge": -0.77}, {"atoms": "Zn2–O1", "group": "OH₂", "length_ang": 2.161, "bond_order": 0.1, "charge": -0.82, "hydrogen_bonds_accepted": 0}, {"atoms": "Zn2–O3", "group": "OH₂", "length_ang": 2.163, "bond_order": 0.1, "charge": -0.82, "hydrogen_bonds_accepted": 0}, {"atoms": "Zn2–O4", "group": "OH₂", "length_ang": 2.166, "bond_order": 0.1, "charge": -0.81, "hydrogen_bonds_accepted": 0}, {"atoms": "Zn2–Br6", "group": "Br", "length_ang": 2.501, "bond_order": 0.24, "charge": -0.82, "hydrogen_bonds_accepted": 0}, {"atoms": "Zn2–O7", "group": "OH₂", "length_ang": 2.178, "bond_order": 0.1, "charge": -0.81, "hydrogen_bonds_accepted": 0}, {"atoms": "Zn2–O8", "group": "OH₂", "length_ang": 2.181, "bond_order": 0.09, "charge": -0.8, "hydrogen_bonds_accepted": 0}]}], "barrier": {"at_25_C_kJ_per_mol": {"ωB97M-V": 44.1, "PBE0-D3(BJ)": 55.1, "r²SCAN-D4": 49.4, "LC-ωPBE-D3(BJ)": 50.4, "ωB97M-V in C-PCM": 44.2}, "range_over_the_methods_kJ_per_mol": 11.0, "that_range_as_percent_of_ωB97M-V's_barrier": 25, "by_ωB97M-V_it_runs": "from intermediate 1 to saddle 2", "its_parts_by_ωB97M-V_kJ_per_mol": {"energy_in_a_vacuum": 68.7, "the_continuum": -18.5, "zero_point_energy": -4.9, "thermal_enthalpy": 0.9, "minus_T_times_entropy": -2.2}, "the_same_rise_by_the_structures'_B3LYP-D4_kJ_per_mol": 59.7}, "rates": [{"celsius": 25, "barrier_by_ωB97M-V_kJ_per_mol": 44.1, "log10_of_the_rate_per_second_with_1_mol_per_L_of_etchant_with_its_parts_together": {"ωB97M-V": 5.1, "PBE0-D3(BJ)": 3.1, "r²SCAN-D4": 4.1, "LC-ωPBE-D3(BJ)": 4.0, "ωB97M-V in C-PCM": 5.0}}, {"celsius": 80, "barrier_by_ωB97M-V_kJ_per_mol": 43.8, "log10_of_the_rate_per_second_with_1_mol_per_L_of_etchant_with_its_parts_together": {"ωB97M-V": 6.4, "PBE0-D3(BJ)": 4.8, "r²SCAN-D4": 5.6, "LC-ωPBE-D3(BJ)": 5.5, "ωB97M-V in C-PCM": 6.4}}], "net_reaction": {"about": "That bond's reaction with the neutral reagent, between separate molecules in the continuum with no explicit water, each at 1 mol/L but for water, which is pure. Against eight measured equilibria, ωB97M-V's net reactions are 28 kJ/mol (109%) too favourable for the four in which HF replaces a borate's OH, and 6 (47%) off on average for the rest.", "smiles": "Br + [OH][Zn](<-[OH2])(<-[OH2])[TeH] >> [OH][Zn](<-[OH2])(<-[OH2])[Br] + [TeH2]", "free_energy_at_25_C_kJ_per_mol": {"ωB97M-V": -50.1, "PBE0-D3(BJ)": -45.5, "r²SCAN-D4": -48.3, "LC-ωPBE-D3(BJ)": -46.8, "CCSD(T)": -47.7, "ωB97M-V in C-PCM": -44.5}, "energy_without_thermal_terms_by_ωB97M-V_kJ_per_mol": -48.5}, "starts_in_the_search": 11539, "series": ["Zn(OH)(H₂O)₂ bound to a chalcogen, in which what changes is the group that leaves", "Zn(OH)(H₂O)₂–TeH with each etchant"], "structures_ang": {"the separate cluster": ["O 1.523 -1.082 1.317", "Zn -0.017 -0.380 0.433", "O 0.580 -0.752 -1.582", "O 0.370 1.694 0.100", "Te -2.547 -0.658 0.869", "H 1.304 -1.358 2.218", "H -0.081 -0.477 -2.239", "H 0.741 -1.693 -1.764", "H 1.275 1.964 0.331", "H -0.212 2.276 0.617", "H -2.938 0.465 -0.301"], "the reactants' complex": ["O 0.389 -0.119 -1.784", "Zn -0.716 -1.254 -0.471", "O -0.373 -0.271 1.302", "O 0.660 -2.762 -0.190", "Te -3.188 -1.559 -1.074", "Br 3.414 -1.238 -0.996", "O -2.163 1.701 0.660", "O 2.025 0.960 1.069", "O 0.258 2.321 -0.697", "H 1.342 -0.364 -1.726", "H -1.010 0.482 1.305", "H 0.527 0.150 1.312", "H 1.579 -2.451 -0.401", "H 0.512 -3.551 -0.737", "H -3.560 -2.100 0.458", "H -2.755 2.249 1.199", "H -2.744 1.105 0.149", "H -0.604 2.242 -0.235", "H 2.575 0.353 0.522", "H 2.571 1.195 1.835", "H 0.920 2.076 -0.017", "H 0.342 0.835 -1.483"], "saddle 1": ["O -1.207 0.703 1.123", "Zn -0.107 1.780 -0.256", "O 0.746 0.412 -1.569", "O 1.599 1.635 1.000", "Te -0.619 4.216 -0.885", "Br -2.554 0.674 -1.872", "O -1.600 -2.418 -1.014", "O -0.281 -1.814 1.262", "O 2.102 -0.954 0.334", "H -2.059 0.561 0.667", "H 1.282 -0.249 -1.062", "H 0.024 -0.070 -2.011", "H 2.299 2.267 0.771", "H 1.993 0.734 0.882", "H 0.647 4.829 0.013", "H 2.861 -1.556 0.340", "H -1.970 -1.549 -1.291", "H -2.367 -3.008 -0.953", "H -0.789 -2.154 0.478", "H -0.500 -2.392 2.008", "H 1.347 -1.430 0.760", "H -0.848 -0.216 1.274"], "intermediate 1": ["O -1.229 -1.234 -0.055", "Zn 0.030 -0.700 -1.619", "O 1.077 0.833 -0.672", "O 0.184 -0.671 2.179", "Te 1.607 -2.694 -2.166", "Br -1.419 0.455 -3.210", "O -0.639 1.856 1.164", "O -2.888 0.964 -0.174", "O 2.653 -0.851 0.825", "H -1.953 -0.568 0.005", "H 0.487 1.306 -0.028", "H 1.763 0.395 -0.116", "H 1.100 -0.760 1.839", "H -0.725 -1.135 0.801", "H 2.573 -1.762 -3.155", "H -2.797 1.097 -1.137", "H -0.642 2.786 1.435", "H -0.030 0.277 2.056", "H -3.833 1.068 0.023", "H -1.521 1.682 0.760", "H 2.623 -1.549 0.136", "H 3.578 -0.794 1.108"], "saddle 2": ["O -1.130 -0.047 -1.011", "Zn 0.559 -0.904 -0.015", "O 0.519 0.506 1.550", "O 0.079 -2.771 -0.968", "Te -1.800 -2.159 1.938", "Br 2.330 -0.007 -1.503", "O 1.840 -2.138 1.230", "O -0.175 2.965 0.729", "O -0.066 2.291 -1.939", "H -0.936 0.856 -1.362", "H 0.796 1.857 -2.102", "H -0.211 0.172 2.107", "H -0.362 -2.636 -1.823", "H -0.627 -3.092 -0.365", "H -3.000 -1.413 1.046", "H -0.286 2.774 -2.751", "H 2.431 -1.607 1.788", "H 1.297 -2.648 1.856", "H 0.476 3.642 0.967", "H 0.257 1.428 1.270", "H -0.121 2.884 -0.251", "H -1.872 0.046 -0.391"], "the products' complex": ["O -0.260 0.137 -2.177", "Zn 0.343 -0.967 -0.420", "O 0.461 0.915 0.641", "O -1.741 -0.967 0.173", "Te -1.527 -0.282 3.667", "Br 0.333 -3.221 -1.503", "O 0.937 -1.749 1.524", "O 2.442 -0.584 -0.871", "O -0.694 2.652 -1.156", "H 0.404 0.117 -2.884", "H 0.029 1.641 0.136", "H -0.025 0.850 1.485", "H -1.802 -0.774 1.143", "H -2.148 -1.842 0.062", "H -1.042 1.311 3.523", "H -0.220 3.446 -1.452", "H 0.327 -1.399 2.220", "H 0.829 -2.714 1.553", "H 2.654 0.363 -0.917", "H 2.731 -0.952 -1.723", "H -1.619 2.927 -1.050", "H -0.412 1.090 -1.974"]}, "run_times": ["search by a learned potential (OrbMol-v2) plus a model of solvation, 7 runs (11 to 22 atoms): 105 to 1,033 s each on 16 vCPUs (AMD EPYC, Intel Xeon).", "convergence of saddles, with the descents to their ends, by B3LYP-D4 in C-PCM water, in PySCF, 3 runs (22 atoms): 438 to 749 s each on 8 vCPUs (AMD EPYC, Intel Xeon).", "relaxation of the lowest candidates by B3LYP-D4 in C-PCM water, in PySCF, 4 runs (22 atoms): 174 to 888 s each on 8 vCPUs (AMD EPYC, Intel Xeon).", "vibrations by B3LYP-D4 in C-PCM water, in PySCF, 7 runs (22 atoms): 609 to 1,131 s each on 16 vCPUs (AMD EPYC).", "def2-TZVPD single points in PySCF, in four functionals in SMD water, and in ωB97M-V also in C-PCM and a vacuum, 12 runs (2 to 22 atoms): 14 to 2,903 s each on 4 vCPUs (AMD EPYC, Intel Xeon).", "relaxation of the lowest candidates by B3LYP-D4 in C-PCM water, in PySCF, 6 runs (2 to 11 atoms): 14 to 239 s each on 4 vCPUs (AMD EPYC).", "vibrations by B3LYP-D4 in C-PCM water, in PySCF, 5 runs (2 to 11 atoms): 7 to 271 s each on 4 vCPUs (AMD EPYC, Intel Xeon).", "search by a learned potential (OrbMol-v2) plus a model of solvation, 3 runs (2 to 10 atoms): 13 to 236 s each on 4 vCPUs (AMD EPYC, Intel Xeon)."]}